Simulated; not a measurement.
{"formula": "CdGaAsS", "space_group": "R3m", "property": "elastic stiffness", "method": {"name": "r²SCAN, from the stresses under strains of about 1% with the atoms relaxed, at 0 K", "program": "dft", "known_error": "In our tests of r²SCAN on semiconductors and insulators without moments, the bulk modulus was typically 6% from the measured one (167 crystals), and the shear modulus 4%, mostly too high (57)."}, "notes": ["The constants are the independent ones, in Voigt's notation, with x along a and y in the plane of a and b.", "The first three moduli are a polycrystal's, as Hill's means of Reuss's and Voigt's bounds, and they give the sound speeds and the Debye temperature. The hydrostatic bulk modulus is a single crystal's, in the limit of zero pressure. The minimum conductivity is Cahill's estimate of what vibrations alone would carry in the same solid fully disordered, at high temperature, and isn't the crystal's.", "An elastically stable crystal can still have unstable vibrations."], "structure": {"cell": {"a": 4.05, "c": 20.21}, "sites": [["Cd", "3a", 0, 0, 0], ["Ga", "3a", 0, 0, 0.4997], ["As", "3a", 0, 0, 0.8709], ["S", "3a", 0, 0, 0.3843]], "relaxed_in": "r²SCAN", "starting_structure": "a calculated one, made by putting other elements into a structure from the Materials Project or the Crystallography Open Database and relaxing it with the learned potential PET-OMat"}, "values": {"bulk_modulus_GPa": 65.8, "shear_modulus_GPa": 30.9, "young_modulus_GPa": 80.1, "poisson_ratio": 0.3, "elastically_stable": true, "elastic_constants_GPa": {"C11": 112, "C12": 41.8, "C13": 38.7, "C33": 132, "C44": 25.7, "C14": -9.5}, "density_g_per_cm3": 5.02, "hydrostatic_bulk_modulus_GPa": 65.7, "bulk_modulus_bounds_GPa": [65.7, 65.9], "shear_modulus_bounds_GPa": [28.8, 33.0], "universal_anisotropy_index": 0.73, "bulk_over_shear_modulus": 2.13, "young_moduli_along_x_y_z_GPa": [84.8, 84.8, 112], "linear_compressibilities_along_x_y_z_per_TPa": [5.4, 5.4, 4.42], "longitudinal_sound_speed_km_per_s": 4.62, "transverse_sound_speed_km_per_s": 2.48, "mean_sound_speed_km_per_s": 2.77, "debye_temperature_K": 286, "minimum_lattice_thermal_conductivity_W_per_m_K": 0.64}, "ground_state": {"method": "r²SCAN", "program": "dft", "energy_above_hull_meV_per_atom": 12, "magnetic_order": "none"}, "notes_on_the_results": {"notes": ["The remaining notes are on the crystal's structure and ground state.", "At its size, the gap in r²SCAN is typically 20 to 40% too narrow, by our tests, and can be under half the real one."]}, "run_times": {"this_property": ["r²SCAN relaxation in a fixed cell for the elastic constants, 5 runs (4 atoms, 196 k-points): from 18 s (3 steps) to 46 s (5 steps) on 4 vCPUs (AMD EPYC), summing to 3.0 min."]}}